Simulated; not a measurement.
{"material": "AuCu₃ on 6H-SiC(0001)", "family": "contacts to silicon carbide", "design": {"semiconductor": "6H-SiC", "face": "(0001)", "contact": "AuCu3"}, "name": "AuCu₃ on 6H-SiC(0001)", "semiconductor": "6H-SiC", "semiconductor_face": "(0001)", "contact": "AuCu3", "contact_structure": "relaxed from COD 9013496", "contact_space_group": "Pm-3m", "spin": "none, so any magnetic order is left out", "terminating_element": null, "segregated_element": null, "method": "Periodic cells of alternating semiconductor and contact, each with two interfaces and its own orientation of the contact, which takes the strain. The learned potential PET-MAD chose each cell's endings and arrangement. Our DFT code then relaxed all but the semiconductor's middle in r²SCAN (PAW, 480 eV). A barrier joins r²SCAN's Fermi level to the bulk's HSE06 band edges through the electrostatic potential in that middle, with spin–orbit coupling in the valence edge. It is the named face's, and the interface energy is the mean of that face's and the opposite one's. The interface energy is against the bulk semiconductor and the strained contact, whose strain energy is the learned potential's, at the chemical potentials given, which are in the middle of any range that is left free, and against the pure element for any added atoms. That with no reservoir has each cell at the potentials that favour it least, of those that the two crystals allow. A relaxation has settled once its forces are under 0.12 eV/Å and the next step promises under 0.03 eV, or once they are under 0.35 eV/Å and two steps have gained under 0.03 eV.", "check_against_measurements": {"summary": "This method failed its comparison with measurements on such contacts. Against 8 published barriers of cleanly laid or reacted contacts on bare 6H-SiC, it was 0.39 eV off (root mean square), and 0.18 eV too high on average. Seven more, on oxygen-covered 3C-SiC, were 0.71 eV too low. Over all 15, the difference between two contacts was 0.51 eV off, which is worse than the 0.41 eV of predicting none, and had the right sign in only 12 of 23 pairs that differ by 0.2 eV or more. Most compounds, and interface energies, are unchecked. The calculated gaps are 0.11 to 0.14 eV under the measured ones in Hara's thesis (Kyoto University). So these values are this method's, and aren't known to be a real contact's.", "properties": {}}, "notes": ["on this polar face the barrier is rough, as the potential's slope in the semiconductor's middle is followed in a straight line to the face", "every interface is clean and at 0 K; the search lets the outer 3 to 4 Å of each crystal mix, which for a reactive metal can take up most or all of the contact, as that may be only 11 Å thick", "the search is short and can miss the lowest arrangement, and the barriers have no image lowering or band bending", "the k-mesh is shifted to leave out the zone's centre, so states at a band's very edge aren't sampled; a negative barrier means that the Fermi level lies in the band, and its size is rough", "VASP supplied the band edges' small steps from the k-mesh to the true extrema, and the spin–orbit shift", "the search could add or remove outer atoms, so the element that meets the contact needn't be the one that usually ends this face"], "electron_barrier_eV": 1.34, "hole_barrier_eV": 1.57, "hse06_band_gap_eV": 2.91, "interface_energy_J_per_m2": 1.65, "interface_energy_with_no_reservoir_J_per_m2": 1.99, "values_are": "means over the cells", "cells_without_a_result": 0, "barrier_standard_error_eV": 0.19, "barrier_standard_error_is": "from the 0.27 eV by which such a contact's cells usually scatter", "chemical_potentials_against_the_elements_eV": {"Si": -0.36, "C": -0.36, "Au": -0.08, "Cu": -0.03}, "cells": [{"contact_face": "(111)", "contact_strains_percent": [0.9, 0.9], "area_angstrom2": 24.6, "formula": "C24Au8Cu19Si27", "electron_barrier_eV": 1.43, "hole_barrier_eV": 1.47, "interface_energy_J_per_m2": 1.64, "rough_electron_barrier_at_the_opposite_face_eV": 0.81, "k_mesh": [6, 6, 1], "largest_force_eV_per_angstrom": 0.096, "relaxation_settled": true, "thickest_mixed_layer_angstrom": 0.0, "contact_atoms": 27, "contact_atoms_over_3.6_angstrom_from_the_semiconductors": 20, "structure_from_the_learned_potential": {"lattice_angstrom": [[0.0, 5.329, 0.0], [-4.615, -2.664, 0.0], [-1.741, -2.239, 37.048]], "species": ["Cu", "Cu", "Cu", "Au", "Au", "Cu", "Cu", "Si", "Si", "Si", "C", "C", "C", "Si", "Si", "Si", "C", "C", "C", "Si", "Si", "Si", "C", "C", "C", "Si", "Si", "Si", "C", "C", "C", "Si", "Si", "Si", "C", "C", "C", "Si", "Si", "Si", "C", "C", "C", "Si", "Si", "Si", "C", "C", "C", "Si", "Si", "Si", "C", "C", "C", "Si", "Si", "Si", "Cu", "Cu", "Au", "Au", "Cu", "Au", "Cu", "Cu", "Cu", "Cu", "Cu", "Au", "Cu", "Cu", "Cu", "Au", "Cu", "Cu", "Cu", "Au"], "cartesian_positions_angstrom": [[-2.342, -0.604, -13.455], [-2.528, 2.114, -13.446], [-0.103, 3.553, -13.425], [-0.159, 0.943, -13.394], [-1.573, 3.121, -11.304], [-3.482, -0.162, -11.285], [-4.24, 2.404, -11.214], [-0.282, 1.558, -9.746], [-2.78, 1.551, -9.722], [-1.544, -0.464, -9.713], [-4.618, -0.891, -7.875], [-1.539, -0.884, -7.869], [-3.075, 1.771, -7.864], [-1.538, 2.668, -7.244], [-4.61, 2.662, -7.236], [-3.084, -0.006, -7.233], [-3.081, -0.003, -5.346], [0.002, -0.001, -5.348], [-1.539, 2.668, -5.351], [-0.002, 1.776, -4.714], [-1.538, 4.442, -4.714], [-3.076, 1.776, -4.715], [0.0, 1.776, -2.831], [-1.538, 4.441, -2.831], [-3.077, 1.776, -2.831], [-1.538, 0.888, -2.204], [-3.077, -1.776, -2.204], [0.0, 3.553, -2.204], [-1.538, 0.888, -0.317], [-3.077, -1.776, -0.317], [0.0, 3.553, -0.317], [-3.077, 0.0, 0.314], [0.0, 0.0, 0.314], [-1.538, 2.664, 0.314], [-3.077, 0.0, 2.206], [0.0, 0.0, 2.206], [-1.538, 2.664, 2.206], [-1.538, 0.888, 2.831], [-3.077, -1.776, 2.831], [0.0, 3.553, 2.831], [-1.538, 0.888, 4.721], [-3.077, -1.775, 4.721], [0.001, 3.555, 4.721], [-0.002, 1.778, 5.345], [-1.539, 4.44, 5.347], [-3.075, 1.778, 5.347], [-4.617, -0.886, 7.235], [-3.073, 1.779, 7.242], [-1.538, 4.439, 7.241], [-3.08, -0.001, 7.858], [-4.614, 2.67, 7.858], [-1.533, 2.664, 7.876], [-3.084, -0.003, 9.75], [-4.615, -2.656, 9.752], [-1.537, 2.664, 9.802], [-3.091, 1.769, 10.388], [-1.541, -0.87, 10.387], [-4.597, -0.897, 10.468], [-1.027, 2.468, 12.681], [-3.534, -1.415, 12.748], [-1.227, -0.294, 12.758], [-3.365, 1.33, 12.801], [-2.631, 2.618, 14.989], [-0.34, 1.265, 15.024], [-0.284, 3.913, 15.049], [-2.681, -0.034, 15.059], [-1.877, 1.269, 17.178], [-4.18, 2.603, 17.173], [-4.184, -0.073, 17.187], [-1.871, 3.926, 17.169], [-3.41, -1.394, 19.32], [-1.104, 2.593, 19.328], [-1.115, -0.071, 19.314], [-3.418, 1.276, 19.329], [-0.36, 3.914, 21.47], [-2.666, -0.047, 21.474], [-2.618, 2.619, 21.482], [-0.333, 1.232, 21.464]]}, "structure_relaxed_in_r2scan": {"lattice_angstrom": [[0.0, 5.329, 0.0], [-4.615, -2.664, 0.0], [-1.769, -2.274, 37.017]], "species": ["Cu", "Cu", "Cu", "Au", "Au", "Cu", "Cu", "Si", "Si", "Si", "C", "C", "C", "Si", "Si", "Si", "C", "C", "C", "Si", "Si", "Si", "C", "C", "C", "Si", "Si", "Si", "C", "C", "C", "Si", "Si", "Si", "C", "C", "C", "Si", "Si", "Si", "C", "C", "C", "Si", "Si", "Si", "C", "C", "C", "Si", "Si", "Si", "C", "C", "C", "Si", "Si", "Si", "Cu", "Cu", "Au", "Au", "Cu", "Au", "Cu", "Cu", "Cu", "Cu", "Cu", "Au", "Cu", "Cu", "Cu", "Au", "Cu", "Cu", "Cu", "Au"], "cartesian_positions_angstrom": [[-2.326, -0.582, -13.452], [-2.536, 2.137, -13.46], [-0.096, 3.585, -13.438], [-0.153, 0.982, -13.379], [-1.568, 3.121, -11.315], [-3.493, -0.19, -11.276], [-4.232, 2.404, -11.214], [-0.292, 1.546, -9.74], [-2.785, 1.547, -9.728], [-1.542, -0.474, -9.715], [-4.621, -0.899, -7.871], [-1.54, -0.887, -7.868], [-3.072, 1.764, -7.864], [-1.538, 2.662, -7.244], [-4.61, 2.655, -7.237], [-3.083, -0.01, -7.235], [-3.081, -0.004, -5.343], [0.002, -0.004, -5.344], [-1.538, 2.666, -5.348], [-0.002, 1.773, -4.717], [-1.539, 4.439, -4.717], [-3.076, 1.775, -4.718], [0.0, 1.776, -2.831], [-1.538, 4.441, -2.831], [-3.077, 1.776, -2.831], [-1.538, 0.888, -2.204], [-3.077, -1.776, -2.204], [0.0, 3.553, -2.204], [-1.538, 0.888, -0.317], [-3.077, -1.776, -0.317], [0.0, 3.553, -0.317], [-3.077, 0.0, 0.314], [0.0, 0.0, 0.314], [-1.538, 2.664, 0.314], [-3.077, 0.0, 2.206], [0.0, 0.0, 2.206], [-1.538, 2.664, 2.206], [-1.538, 0.888, 2.831], [-3.077, -1.776, 2.831], [0.0, 3.553, 2.831], [-1.536, 0.89, 4.716], [-3.076, -1.774, 4.717], [0.003, 3.556, 4.716], [0.001, 1.78, 5.349], [-1.536, 4.442, 5.35], [-3.072, 1.779, 5.351], [-4.614, -0.881, 7.232], [-3.07, 1.783, 7.237], [-1.533, 4.444, 7.236], [-3.075, 0.003, 7.867], [-4.61, 2.675, 7.869], [-1.531, 2.669, 7.885], [-3.072, 0.008, 9.751], [-4.607, -2.651, 9.756], [-1.532, 2.675, 9.801], [-3.084, 1.779, 10.411], [-1.534, -0.862, 10.398], [-4.588, -0.885, 10.468], [-1.031, 2.439, 12.67], [-3.582, -1.414, 12.715], [-1.257, -0.335, 12.764], [-3.365, 1.338, 12.799], [-2.627, 2.635, 14.983], [-0.346, 1.257, 15.019], [-0.277, 3.908, 15.047], [-2.687, -0.026, 15.063], [-1.88, 1.269, 17.167], [-4.171, 2.59, 17.16], [-4.192, -0.085, 17.178], [-1.871, 3.926, 17.155], [-3.414, -1.402, 19.297], [-1.106, 2.585, 19.309], [-1.114, -0.08, 19.294], [-3.416, 1.265, 19.314], [-0.367, 3.902, 21.443], [-2.683, -0.054, 21.459], [-2.623, 2.62, 21.454], [-0.341, 1.213, 21.438]]}}, {"contact_face": "(100)", "contact_strains_percent": [0.9, -2.9], "area_angstrom2": 41.0, "formula": "C40Au13Cu35Si44", "electron_barrier_eV": 1.25, "hole_barrier_eV": 1.66, "interface_energy_J_per_m2": 1.65, "rough_electron_barrier_at_the_opposite_face_eV": 1.54, "k_mesh": [6, 4, 1], "largest_force_eV_per_angstrom": 0.035, "relaxation_settled": true, "thickest_mixed_layer_angstrom": 0.0, "contact_atoms": 48, "contact_atoms_over_3.6_angstrom_from_the_semiconductors": 33, "structure_from_the_learned_potential": {"lattice_angstrom": [[0.0, 5.329, 0.0], [-7.692, -2.664, 0.0], [-2.447, 0.227, 37.389]], "species": ["Cu", "Cu", "Cu", "Au", "Au", "Au", "Cu", "Cu", "Cu", "Cu", "Cu", "Si", "Si", "Si", "Cu", "Si", "C", "C", "C", "C", "C", "Si", "Si", "Si", "Si", "Si", "C", "C", "C", "C", "C", "Si", "Si", "Si", "Si", "Si", "C", "C", "C", "C", "C", "Si", "Si", "Si", "Si", "Si", "C", "C", "C", "C", "C", "Si", "Si", "Si", "Si", "Si", "C", "C", "C", "C", "C", "Si", "Si", "Si", "Si", "Si", "C", "C", "C", "C", "C", "Si", "Si", "Si", "Si", "Si", "C", "C", "C", "C", "C", "Si", "Si", "Si", "Si", "Si", "C", "C", "C", "C", "C", "Si", "Si", "Si", "Si", "Si", "Au", "Au", "Au", "Au", "Cu", "Cu", "Cu", "Cu", "Cu", "Cu", "Cu", "Cu", "Cu", "Au", "Cu", "Au", "Cu", "Au", "Cu", "Cu", "Cu", "Cu", "Cu", "Cu", "Cu", "Au", "Cu", "Au", "Cu", "Au", "Cu", "Cu", "Cu", "Cu", "Cu", "Cu"], "cartesian_positions_angstrom": [[-1.655, 1.414, -13.259], [-6.765, 1.494, -13.162], [-4.222, -1.099, -13.132], [-4.182, 1.571, -13.131], [-1.678, 4.096, -13.084], [-6.822, -1.157, -13.022], [-5.448, 0.232, -11.266], [-0.296, -0.001, -11.207], [-2.836, 0.372, -11.174], [-5.32, 2.842, -11.146], [-1.113, 2.448, -11.08], [-3.104, 2.185, -9.787], [-4.259, -0.982, -9.732], [-6.595, 1.51, -9.714], [-6.919, -0.982, -9.701], [-1.678, 4.266, -9.699], [-3.088, 1.796, -7.903], [-6.194, 1.754, -7.871], [-4.597, -0.881, -7.865], [-7.676, -0.897, -7.834], [-1.546, 4.444, -7.836], [-1.512, 2.647, -7.258], [-4.634, 2.658, -7.265], [-0.012, 0.024, -7.235], [-6.169, -0.019, -7.232], [-3.074, 0.021, -7.24], [-6.143, -0.0, -5.335], [-3.077, 0.01, -5.348], [-4.624, 2.663, -5.362], [-0.002, -0.008, -5.334], [-1.541, 2.661, -5.349], [0.002, 1.773, -4.724], [-4.614, -0.887, -4.722], [-6.156, 1.773, -4.719], [-1.539, 4.438, -4.722], [-3.078, 1.782, -4.723], [0.0, 1.776, -2.831], [-4.615, -0.888, -2.831], [-6.153, 1.776, -2.831], [-1.538, 4.441, -2.831], [-3.077, 1.776, -2.831], [-1.538, 0.888, -2.204], [-6.153, -1.776, -2.204], [0.0, 3.553, -2.204], [-3.077, 3.553, -2.204], [-4.615, 0.888, -2.204], [-1.538, 0.888, -0.317], [-6.153, -1.776, -0.317], [0.0, 3.553, -0.317], [-3.077, 3.553, -0.317], [-4.615, 0.888, -0.317], [-6.153, 0.0, 0.314], [-3.077, 0.0, 0.314], [-4.615, 2.664, 0.314], [0.0, 0.0, 0.314], [-1.538, 2.664, 0.314], [-6.153, 0.0, 2.206], [-3.077, 0.0, 2.206], [-4.615, 2.664, 2.206], [0.0, 0.0, 2.206], [-1.538, 2.664, 2.206], [-1.538, 0.888, 2.831], [-6.153, -1.776, 2.831], [0.0, 3.553, 2.831], [-3.077, 3.553, 2.831], [-4.615, 0.888, 2.831], [-1.538, 0.89, 4.72], [-6.152, -1.778, 4.723], [0.001, 3.554, 4.721], [-3.078, 3.554, 4.721], [-4.616, 0.887, 4.723], [0.002, 1.778, 5.344], [-4.616, -0.89, 5.352], [-6.152, 1.775, 5.351], [-1.539, 4.443, 5.344], [-3.079, 1.778, 5.344], [-1.538, 4.446, 7.233], [-3.079, 1.779, 7.234], [-7.69, -0.886, 7.234], [-6.15, 1.774, 7.249], [-4.618, -0.89, 7.249], [-1.538, 2.665, 7.85], [-3.078, 0.006, 7.859], [-7.69, 2.67, 7.859], [-4.611, 2.661, 7.88], [-6.158, -0.003, 7.879], [-1.539, 2.664, 9.739], [-3.076, 0.006, 9.756], [-0.004, 5.335, 9.757], [-4.612, 2.654, 9.797], [-6.16, -0.01, 9.795], [-1.54, 4.438, 10.346], [-4.603, -0.89, 10.413], [-6.167, 1.774, 10.414], [-0.023, 1.765, 10.446], [-3.055, 1.765, 10.447], [-1.538, 1.702, 12.682], [-1.54, 4.371, 12.795], [-4.251, -0.927, 12.835], [-6.518, 1.736, 12.837], [-6.735, -0.938, 12.866], [-4.034, 1.729, 12.865], [-0.236, 3.03, 14.775], [-2.841, 3.03, 14.775], [-0.238, 0.407, 14.78], [-2.838, 0.408, 14.78], [-5.384, 0.392, 14.821], [-5.383, 3.061, 14.821], [-6.666, -0.941, 16.702], [-6.671, 1.723, 16.69], [-4.1, 1.723, 16.7], [-4.093, -0.942, 16.694], [-1.537, 4.384, 16.645], [-1.536, 1.721, 16.679], [-0.262, 0.388, 18.583], [-5.387, 3.054, 18.588], [-5.385, 0.393, 18.589], [-2.815, 0.389, 18.583], [-2.813, 3.054, 18.581], [-0.262, 3.062, 18.583], [-6.668, -0.933, 20.479], [-6.671, 1.73, 20.492], [-4.101, 1.713, 20.492], [-4.094, -0.951, 20.476], [-1.534, 4.388, 20.499], [-1.538, 1.725, 20.484], [-0.256, 0.443, 22.403], [-5.383, 3.074, 22.365], [-5.393, 0.369, 22.368], [-2.8, 0.355, 22.383], [-2.817, 3.037, 22.396], [-0.274, 3.067, 22.403]]}, "structure_relaxed_in_r2scan": {"lattice_angstrom": [[0.0, 5.329, 0.0], [-7.692, -2.664, 0.0], [-2.429, 0.224, 37.416]], "species": ["Cu", "Cu", "Cu", "Au", "Au", "Au", "Cu", "Cu", "Cu", "Cu", "Cu", "Si", "Si", "Si", "Cu", "Si", "C", "C", "C", "C", "C", "Si", "Si", "Si", "Si", "Si", "C", "C", "C", "C", "C", "Si", "Si", "Si", "Si", "Si", "C", "C", "C", "C", "C", "Si", "Si", "Si", "Si", "Si", "C", "C", "C", "C", "C", "Si", "Si", "Si", "Si", "Si", "C", "C", "C", "C", "C", "Si", "Si", "Si", "Si", "Si", "C", "C", "C", "C", "C", "Si", "Si", "Si", "Si", "Si", "C", "C", "C", "C", "C", "Si", "Si", "Si", "Si", "Si", "C", "C", "C", "C", "C", "Si", "Si", "Si", "Si", "Si", "Au", "Au", "Au", "Au", "Cu", "Cu", "Cu", "Cu", "Cu", "Cu", "Cu", "Cu", "Cu", "Au", "Cu", "Au", "Cu", "Au", "Cu", "Cu", "Cu", "Cu", "Cu", "Cu", "Cu", "Au", "Cu", "Au", "Cu", "Au", "Cu", "Cu", "Cu", "Cu", "Cu", "Cu"], "cartesian_positions_angstrom": [[-1.672, 1.404, -13.286], [-6.776, 1.505, -13.181], [-4.242, -1.084, -13.145], [-4.195, 1.588, -13.16], [-1.693, 4.099, -13.116], [-6.85, -1.143, -13.015], [-5.438, 0.244, -11.281], [-0.291, -0.026, -11.192], [-2.841, 0.384, -11.19], [-5.335, 2.853, -11.161], [-1.172, 2.426, -11.116], [-3.12, 2.178, -9.764], [-4.287, -0.993, -9.72], [-6.544, 1.542, -9.689], [-6.968, -0.922, -9.74], [-1.699, 4.255, -9.706], [-3.085, 1.789, -7.896], [-6.179, 1.754, -7.857], [-4.588, -0.883, -7.859], [-7.666, -0.898, -7.838], [-1.542, 4.439, -7.849], [-1.507, 2.646, -7.253], [-4.625, 2.66, -7.247], [-0.004, 0.02, -7.24], [-6.161, -0.02, -7.226], [-3.067, 0.014, -7.234], [-6.14, -0.004, -5.332], [-3.072, 0.008, -5.344], [-4.618, 2.662, -5.352], [0.0, -0.008, -5.339], [-1.537, 2.661, -5.348], [0.004, 1.771, -4.722], [-4.611, -0.888, -4.718], [-6.153, 1.771, -4.718], [-1.535, 4.438, -4.721], [-3.075, 1.78, -4.72], [0.0, 1.776, -2.831], [-4.615, -0.888, -2.831], [-6.153, 1.776, -2.831], [-1.538, 4.441, -2.831], [-3.077, 1.776, -2.831], [-1.538, 0.888, -2.204], [-6.153, -1.776, -2.204], [0.0, 3.553, -2.204], [-3.077, 3.553, -2.204], [-4.615, 0.888, -2.204], [-1.538, 0.888, -0.317], [-6.153, -1.776, -0.317], [0.0, 3.553, -0.317], [-3.077, 3.553, -0.317], [-4.615, 0.888, -0.317], [-6.153, 0.0, 0.314], [-3.077, 0.0, 0.314], [-4.615, 2.664, 0.314], [0.0, 0.0, 0.314], [-1.538, 2.664, 0.314], [-6.153, 0.0, 2.206], [-3.077, 0.0, 2.206], [-4.615, 2.664, 2.206], [0.0, 0.0, 2.206], [-1.538, 2.664, 2.206], [-1.538, 0.888, 2.831], [-6.153, -1.776, 2.831], [0.0, 3.553, 2.831], [-3.077, 3.553, 2.831], [-4.615, 0.888, 2.831], [-1.539, 0.891, 4.72], [-6.153, -1.778, 4.724], [0.001, 3.554, 4.722], [-3.078, 3.555, 4.722], [-4.616, 0.886, 4.723], [0.002, 1.778, 5.346], [-4.617, -0.889, 5.354], [-6.152, 1.775, 5.354], [-1.539, 4.444, 5.344], [-3.079, 1.778, 5.346], [-1.539, 4.446, 7.23], [-3.079, 1.779, 7.236], [-7.691, -0.886, 7.236], [-6.152, 1.773, 7.251], [-4.618, -0.89, 7.251], [-1.54, 2.668, 7.855], [-3.079, 0.004, 7.865], [-7.692, 2.669, 7.866], [-4.612, 2.66, 7.886], [-6.159, -0.005, 7.888], [-1.542, 2.668, 9.744], [-3.079, 0.0, 9.761], [-0.005, 5.328, 9.761], [-4.612, 2.653, 9.802], [-6.163, -0.013, 9.807], [-1.542, 4.436, 10.363], [-4.609, -0.894, 10.42], [-6.167, 1.772, 10.423], [-0.033, 1.758, 10.449], [-3.054, 1.76, 10.448], [-1.534, 1.684, 12.656], [-1.535, 4.353, 12.788], [-4.247, -0.943, 12.811], [-6.51, 1.741, 12.813], [-6.74, -0.932, 12.832], [-4.02, 1.724, 12.828], [-0.235, 3.031, 14.747], [-2.838, 3.024, 14.747], [-0.238, 0.409, 14.754], [-2.832, 0.402, 14.757], [-5.381, 0.392, 14.789], [-5.382, 3.061, 14.796], [-6.664, -0.943, 16.678], [-6.673, 1.722, 16.667], [-4.101, 1.724, 16.674], [-4.093, -0.943, 16.673], [-1.537, 4.383, 16.627], [-1.535, 1.722, 16.66], [-0.26, 0.389, 18.57], [-5.387, 3.048, 18.577], [-5.384, 0.397, 18.574], [-2.814, 0.393, 18.564], [-2.816, 3.051, 18.567], [-0.258, 3.059, 18.567], [-6.667, -0.933, 20.474], [-6.677, 1.731, 20.491], [-4.103, 1.713, 20.492], [-4.092, -0.951, 20.464], [-1.536, 4.391, 20.489], [-1.541, 1.728, 20.475], [-0.258, 0.46, 22.406], [-5.381, 3.077, 22.353], [-5.397, 0.366, 22.36], [-2.793, 0.356, 22.378], [-2.81, 3.036, 22.393], [-0.274, 3.062, 22.406]]}}], "notes_on_the_results": {"notes": ["the search could add or remove atoms at the chemical potentials given, as if from a reservoir, and the interface energy includes what that gained; had the two crystals been their only source, with pure elements left over, the same cells would give 1.99 J/m², or less if those elements reacted in turn"]}, "run_times": ["structure search with the learned potential PET-MAD, 2 runs (78 to 132 atoms): 326 to 868 s each on 16 vCPUs (AMD EPYC, Intel Xeon).", "r²SCAN relaxation in our DFT code, 2 runs (78 to 132 atoms): 122 to 159 s each on 16 vCPUs (AMD EPYC).", "r²SCAN single point in our DFT code (78 atoms): 285 s on 16 vCPUs (AMD EPYC).", "r²SCAN single point in our DFT code (132 atoms): 195 s on 16 vCPUs (AMD EPYC)."]}